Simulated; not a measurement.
{"formula": "SrTe2O6", "space_group": "P312", "property": "electric field gradients and quadrupole couplings", "method": {"name": "r²SCAN", "program": "dft", "known_error": "In our tests on 74 crystals, 83 quadrupole couplings of various elements lay typically 10% from the measured ones, and within 25% four times in five, though small ones can be far off."}, "notes": ["The gradients are for atoms at rest. Vzz is the tensor's principal value of largest size. A coupling is the size of eQVzz/h, for the isotope's tabulated quadrupole moment Q (Stone, IAEA, INDC(NDS)-0833, 2021). A site's number counts its element's sites in the structure's order.", "Spin–orbit coupling is left out, which can move the gradients at and beside Te. In our tests it moved some heavy elements' by next to nothing, and Bi's in Bi₂Se₃ by over half.", "The remaining notes are on the crystal's structure and ground state.", "The gap in r²SCAN is typically 20 to 30% too narrow, by our tests."], "caution": "The crystal's structure or ground state is in some doubt; see the notes after the results.", "structure": {"cell": {"a": 5.53, "c": 5.237}, "sites": [["Sr", "1a", 0, 0, 0], ["Te", "1d", "1/3", "2/3", 0.5], ["Te", "1f", "2/3", "1/3", 0.5], ["O", "6l", 0.0334, 0.3884, 0.7085]], "relaxed_in": "r²SCAN", "starting_structure": "a calculated one from the Open Quantum Materials Database"}, "values": {"sites": {"Sr": {"Vzz_1e21_V_per_m2": -2.08, "asymmetry": 0.0, "isotope": "87Sr", "quadrupole_coupling_size_MHz": 15.4, "highest_NQR_line_MHz": 2.56}, "Te1": {"Vzz_1e21_V_per_m2": 3.55, "asymmetry": 0.0}, "Te2": {"Vzz_1e21_V_per_m2": 1.4, "asymmetry": 0.0}, "O": {"Vzz_1e21_V_per_m2": 10.4, "asymmetry": 0.62, "Vzz_axis": "at 19° to its shortest bond (to Te)", "isotope": "17O", "quadrupole_coupling_size_MHz": 6.46, "highest_NQR_line_MHz": 1.82}}}, "ground_state": {"method": "r²SCAN", "program": "dft", "energy_above_hull_meV_per_atom": 119, "magnetic_order": "none"}, "notes_on_the_results": {"notes": ["By Löwdin's projections, O's p orbital along the axis of Vzz holds 1.49 electrons, and the two across it 1.77 each on average. These counts move charge from anions to cations, so they compare only between sites with like neighbours, and to about 0.03 electron. In our tests such counts followed large changes of a gradient, but not always those of about 10%.", "The remaining notes are on the crystal's structure and ground state.", "Another structure of this formula, one built by analogy with a form of BaTe₂O₆, in space group Cmcm, lies 58 meV per atom below the crystal."]}, "run_times": {"this_property": ["r²SCAN single point with electric field gradients (9 atoms, 7×7×7 k-mesh): 9 s on 4 vCPUs (AMD EPYC).", "r²SCAN single point (9 atoms, 7×7×7 k-mesh): 14 s on 4 vCPUs (AMD EPYC).", "Together these used 92 vCPU-seconds."]}}